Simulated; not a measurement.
{"formula": "La4MgCo", "space_group": "F-43m", "property": "surface energy and work function", "of": {"face": "(1 0 0)", "terminations": ["2 Mg, with La at 0.26 Å beneath it as cut", "2 Co, with 2 La at 0.24 Å beneath it as cut"]}, "method": {"name": "r²SCAN on a slab", "program": "dft", "known_error": "In our r²SCAN tests, work functions were 0.2 eV too low on average and up to 0.7 (37 faces of 16 crystals), and five elements' mean surface energies within 21% of measurement; compounds' are untested."}, "notes": ["The slab has no spin, so any moment that Co would take up at the face is left out.", "The surface stress is rough: in our test on one face of a metal, it went from 0.8 to 1.9 N/m with the mesh and the thickness.", "The slab's two sides differ, so its energy and stress are their means, and any pair of numbers is in the order of the terminations.", "The slab is bare and stoichiometric. A learned potential (PET-OMat) chose its cut and starting positions, from which r²SCAN relaxed it, with its middle held. A reconstruction may have been missed, and no other thickness was tried.", "The remaining notes are on the crystal's structure and ground state.", "r²SCAN puts the magnetic metals Cr, Fe and Co too low in energy beside many of their compounds, so one that has been made can seem unstable, most of all where that element is among its competing phases."], "values": {"mean_surface_energy_J_per_m2": 0.82, "work_function_eV": [3.17, 2.97], "mean_tensile_surface_stress_averaged_over_directions_N_per_m": 0.3, "outer_atoms_move_out_from_slab_middle_A": [{"Mg": -0.05}, {"Co": -0.65}]}, "structure": {"cell": {"a": 14.185}, "sites": [["La", "16e", 0.0933, 0.0933, 0.0933], ["La", "24f", 0.3089, 0, 0], ["La", "24g", 0.5624, 0.25, 0.25], ["Mg", "16e", 0.3275, 0.3275, 0.3275], ["Co", "16e", 0.8898, 0.8898, 0.8898]], "relaxed_in": "r²SCAN", "starting_structure": "a calculated one from the Materials Project", "slab": {"atoms": 48, "thickness_A": 14.2, "surface_cell": {"a": 10.03, "b": 10.03, "gamma": 90.0}}}, "ground_state": {"method": "r²SCAN", "program": "dft", "energy_above_hull_meV_per_atom": 19, "magnetic_order": "none"}, "notes_on_the_results": {"notes": ["The cut breaks 17.9 La–La (3.59 to 3.84 Å), 11.9 La–Mg (3.47 to 3.68 Å) and 6.0 La–Co (2.89 to 3.58 Å) bonds per nm², for the two new faces together.", "Another cut of this face gives 0.84 J/m², as the mean of its two sides."]}, "run_times": {"this_property": ["The learned potential PET-OMat, first guess at the structure, which DFT may not use (24 atoms): 8 s on 4 vCPUs (AMD EPYC).", "The learned potential PET-OMat, screening and relaxations of candidate slabs, 3 runs (at most 112 atoms): from 53 s (1 face) to 3.9 min (8 faces) on 16 vCPUs, summing to 6.3 min.", "r²SCAN relaxation in a fixed cell, 6 runs (cell with vacuum): from 2.2 min (48 atoms, 16 k-points, 6 steps) to 15 min (96 atoms, 8 k-points, 9 steps) on 16 vCPUs (Intel Xeon), summing to 49 min.", "r²SCAN single point, 10 runs: from 2.4 min (48 atoms, 36 k-points, cell with vacuum) to 10 min (48 atoms, 180 k-points) on 16 vCPUs, summing to 57 min.", "Together these used 30 vCPU-hours.", "These runs were for 6 cuts of its faces together."]}}